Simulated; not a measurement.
{"material": "amorphous Sb₅₇Te₂₈Se₁₅", "nominal_atomic_percent": {"Sb": 57.0, "Se": 15.0, "Te": 28.0}, "how_its_cells_were_made": "A learned potential (a NEP) cooled 6 melts of about 100 atoms (starting temperature 1200 K) at 0.7 to 6.3 K/ps, under 0.3 GPa, and another, PET-MAD, annealed them. VASP, in r²SCAN+rVV10 without spin, then relaxed each glass's atoms and volume at 0 K. The melts were cooled under a load, which was chosen to bring six trial glasses near their measured densities. So fast a quench leaves more disorder than a real glass has, and the composition may really crystallise or unmix.", "cell": "Number 5 of 6. One cell's values scatter about the glass's.", "atoms_in_the_cell": {"Sb": 56, "Se": 15, "Te": 28}, "structure": {"method": "A learned potential's quench, last relaxed in r²SCAN+rVV10 by our DFT code.", "cubic_cell_side_angstrom": 14.872, "positions_angstrom": {"Sb": [[4.94, 0.55, 13.22], [14.68, 8.59, 14.85], [7.9, 6.59, 14.23], [0.11, 1.4, 6.9], [8.4, 13.73, 13.58], [12.77, 7.34, 10.72], [10.8, 0.28, 2.35], [8.93, 4.71, 10.05], [12.16, 8.83, 13.46], [4.14, 4.51, 4.05], [6.01, 0.92, 3.15], [1.08, 8.56, 8.28], [8.91, 8.18, 3.75], [5.29, 7.41, 2.98], [3.5, 11.73, 10.86], [13.74, 6.55, 2.47], [10.54, 0.96, 8.28], [8.09, 9.41, 14.83], [1.3, 0.76, 11.64], [5.49, 5.46, 11.48], [14.51, 10.96, 1.64], [2.71, 7.93, 1.7], [7.98, 0.74, 11.34], [14.3, 9.75, 10.34], [10.37, 4.11, 2.46], [14.55, 12.44, 13.61], [12.69, 14.71, 5.87], [13.03, 12.88, 8.0], [2.16, 7.06, 12.57], [1.74, 8.33, 4.43], [2.01, 2.54, 4.16], [10.77, 3.2, 13.39], [3.64, 5.95, 6.55], [3.42, 0.07, 4.12], [4.02, 0.32, 6.9], [12.13, 10.34, 7.05], [4.59, 2.7, 9.1], [11.32, 11.46, 1.72], [7.82, 7.32, 6.4], [14.07, 9.62, 4.15], [13.91, 4.31, 0.57], [7.91, 9.81, 7.95], [6.83, 9.83, 2.53], [2.27, 12.19, 1.96], [8.71, 13.46, 5.16], [10.63, 8.71, 1.12], [1.25, 9.78, 12.61], [11.82, 4.1, 6.2], [14.24, 0.09, 0.29], [2.18, 2.18, 1.32], [11.79, 11.69, 13.6], [0.56, 11.78, 5.65], [0.96, 4.53, 9.66], [11.03, 12.38, 10.72], [5.64, 12.84, 7.59], [6.42, 8.31, 10.12]], "Se": [[2.52, 3.44, 7.64], [11.07, 5.36, 14.79], [1.69, 14.32, 7.74], [8.47, 2.5, 8.6], [8.48, 7.49, 11.53], [5.99, 13.4, 14.48], [2.83, 11.24, 4.32], [2.6, 14.38, 13.62], [6.36, 12.39, 5.05], [0.7, 5.89, 4.17], [11.7, 14.69, 14.82], [5.3, 6.37, 13.95], [1.74, 4.59, 0.63], [14.41, 1.84, 13.25], [11.32, 4.25, 11.03]], "Te": [[8.35, 11.85, 11.42], [7.94, 5.76, 2.42], [3.73, 10.29, 0.52], [3.41, 3.47, 11.7], [8.69, 13.68, 8.06], [5.96, 5.06, 8.06], [9.83, 2.57, 5.01], [5.0, 2.45, 0.95], [13.26, 2.42, 2.63], [8.81, 12.79, 2.0], [7.94, 3.35, 12.7], [6.29, 3.01, 5.03], [11.65, 6.31, 4.42], [13.91, 2.27, 9.37], [10.28, 11.0, 5.01], [14.54, 5.72, 12.29], [3.74, 10.69, 8.2], [4.93, 14.16, 10.43], [10.42, 9.56, 9.24], [8.9, 1.96, 1.13], [5.44, 10.06, 12.11], [10.39, 6.05, 7.75], [3.05, 7.06, 9.9], [5.1, 8.43, 5.65], [10.87, 0.45, 11.18], [14.58, 13.84, 3.9], [14.66, 13.36, 10.94], [14.1, 6.31, 8.11]]}}, "density": {"method": "The volume that VASP's r²SCAN+rVV10 gave after the learned potential's quench.", "known_error": "It was about 4% under the measured density in 32 chalcogenide glasses and films.", "g_per_cm3": 5.84}, "thermal_conductivity": {"method": "Calculated by the harmonic theory of Allen and Feldman, in r²SCAN+rVV10 without spin, by our plane-wave PAW DFT code. That relaxed the cell's atoms again at its volume, to 0.003 eV/Å, and found its force constants by perturbation theory, at 300 eV and Γ. They were interpolated to 4×4×4 wavevectors. The long-ranged forces of the Born charges are left out in this cell, where the filled and empty levels at that k-point, which may be a defect's, lie within 0.5 eV, and the levels there are smeared by 0.05 eV. A mode's diffusivity sums its couplings to the others by the heat flux, and we gave that sum's delta function a Gaussian's standard deviation of 0.29 meV, which is four spacings of the lower half of the modes. The modes have Bose–Einstein statistics, and the structure is frozen at every temperature. Anharmonicity, the long free paths of sound waves, any electrons' heat and a film's interfaces are left out.", "known_error": "It usually reads low, and it failed its check on changes. For about 35 chalcogenide glasses and films at room temperature, it gave a median of about 0.75 of the measured value, and 0.6 to 1.15 for eight in ten. Most bulk selenides read about 0.7, as did Ge₂Sb₂Te₅, the best-measured film, while one laboratory's films and two Te-rich glasses mostly read high. It followed the changes among bulk Ge–Ga–Se glasses, but among like tellurides it did worse than assuming none. Other temperatures are unchecked, and many such glasses soften or crystallise below 600 K.", "cautions": ["Some of these results are doubtful; see the notes after them."], "at_300_k_w_per_m_k": 0.16, "along_x_y_and_z_at_300_k_w_per_m_k": [0.159, 0.15, 0.172], "by_temperature_w_per_m_k": {"100 K": 0.151, "150 K": 0.157, "200 K": 0.159, "250 K": 0.16, "300 K": 0.16, "400 K": 0.161, "500 K": 0.161, "600 K": 0.161}, "notes_on_the_results": {"cautions": ["In this cell, some interpolated modes away from Γ are imaginary, and are left out."]}}, "notes_on_the_results": {"remarks": ["4 of the 6 melts showed Bragg peaks at first, and ended amorphous only when cooled again, faster."]}, "run_times": ["r²SCAN+rVV10 relaxation, perturbation theory and Allen–Feldman sums in our DFT code (99 atoms): 3,087 s on 16 vCPUs (AMD EPYC)."]}